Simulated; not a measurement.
{"material": "amorphous Hf₆₉Sr₂₃Zr₈ oxynitride with 23% N", "family": "amorphous high-κ oxides", "design": {"base": "Hf", "second": "Sr", "second_percent": 23, "third": "Zr", "third_percent": 8, "fourth": null, "fourth_percent": 0, "nitrogen": 23}, "nominal_atomic_percent": {"Hf": 26.67, "N": 14.11, "O": 47.24, "Sr": 8.89, "Zr": 3.09}, "method": "One cell of this glass, which learned potentials quenched from the melt and DFT then relaxed. One cell's values scatter about the glass's. Springs kept the hot anions from pairing. So fast a quench leaves more disorder than a real glass has, and the composition may really crystallise or unmix. VASP then calculated the cells in r²SCAN+rVV10 at one k-point, without spin. A cell counts as relaxed if no force is over 0.15 eV/Å. A learned potential proposes how the ions follow a strain or a field, and directions in which it slides are pinned. That can leave one cell's modulus a fifth too high. The moduli are Voigt's averages, an upper bound. Neighbours are counted within 1.32 times the cation's usual distance to its three nearest anions, and their means are over the cations. The mean bond length averages each kind of bond's median. The formation energy is from the elements' crystals and molecules, whose runs had their own cutoff and k-meshes, with no correction. The electrons' responses are plain r²SCAN's. The spectrum is of independent electrons on a finer mesh, with the empty bands raised by HSE06's shift. Tauc's line is fitted where α is 30,000 to 200,000 per cm, and no gap is given where it ends well below the cells' lowest transitions. The index is at 633 nm, from ε∞ in a finite field, with that spectrum's dispersion.", "check_against_measurements": {"summary": "Against measurements on dense films and bulk glasses of oxides and oxynitrides, this method's mean error, and its root-mean-square error in a change, were: density 1% low and 5% (45 cases); Young's modulus 18% low and 21% (29 cases); index 1% high and 3% (34 cases); dielectric constant κ 3% low and 37% (76 cases); Tauc gap 13% low and 23% (31 cases, and 1 with no value). Over amorphous materials of all sorts, they were 1% high and 2% for 50 bond lengths, and 1% high and 13% for 53 coordination numbers. No formation energy or thermal conductivity was compared.", "properties": {"density": {"bar": "met", "least_change_taken_as_resolved": "12%"}, "Young's modulus": {"bar": "missed, with an error in a change of 21% (23% among films), against a bar of 11% and 64% for predicting no change", "least_change_taken_as_resolved": "26%"}, "refractive index": {"bar": "missed, with an error in a change of 4.1% among films, against a bar of 3.5% and 19% for predicting no change", "least_change_taken_as_resolved": "7%"}, "dielectric constant κ": {"bar": "missed, with an error in a change of 37% (45% among films), against a bar of 15% and 90% for predicting no change", "least_change_taken_as_resolved": "57%"}, "Tauc gap": {"bar": "missed, with an error in a change of 23%, against a bar of 9% and 39% for predicting no change", "least_change_taken_as_resolved": "26%"}, "mean bond length": {"bar": "missed, with an error in a change of 2.7% among films, against a bar of 2% and 22% for predicting no change", "least_change_taken_as_resolved": "4%"}, "mean coordination number": {"bar": "missed, with an error in a change of 13% (15% among films), against a bar of 10% and 69% for predicting no change", "least_change_taken_as_resolved": "17%"}}}, "atoms_in_the_cell": {"Hf": 26, "N": 14, "O": 46, "Sr": 9, "Zr": 3}, "density_g_per_cm3": 7.916, "youngs_modulus_gpa": 91.795, "mean_coordination": 6.079, "mean_bond_length_angstrom": 2.24, "formation_energy_ev_per_atom": -3.129, "static_dielectric_constant": 17.871, "refractive_index": 2.147, "tauc_gap_ev": 3.921, "bulk_modulus_gpa": 80.852, "shear_modulus_gpa": 35.016, "electronic_dielectric_constant": 4.409, "hse06_gap_between_levels_at_gamma_ev": 4.189, "failures": [], "structure_from_the_learned_potential": {"cubic_cell_side_angstrom": 11.194, "positions_angstrom": {"Hf": [[0.334, 9.966, 1.148], [4.749, 9.74, 5.817], [10.19, 1.534, 10.967], [6.726, 5.36, 1.409], [1.939, 8.704, 4.274], [7.17, 11.007, 8.847], [7.759, 7.043, 5.112], [2.283, 3.939, 11.103], [6.014, 4.489, 4.46], [3.332, 9.383, 0.747], [9.752, 9.663, 9.674], [8.203, 4.317, 9.835], [10.056, 1.099, 7.715], [2.738, 1.714, 7.377], [6.309, 1.558, 6.427], [10.54, 4.597, 0.958], [8.484, 4.321, 6.69], [0.566, 0.468, 3.616], [2.165, 0.892, 10.94], [3.893, 9.053, 8.802], [10.609, 6.169, 3.844], [4.581, 6.203, 10.498], [10.294, 6.974, 7.216], [0.143, 4.118, 8.234], [0.995, 6.873, 9.713], [1.745, 6.635, 1.783]], "N": [[6.785, 5.502, 6.143], [6.488, 5.249, 10.414], [9.61, 5.735, 5.61], [9.278, 5.282, 8.376], [9.072, 3.177, 0.23], [2.168, 10.917, 1.479], [9.028, 0.488, 9.523], [4.78, 8.36, 10.581], [7.778, 9.17, 9.661], [10.939, 6.591, 1.649], [1.42, 6.606, 3.969], [0.467, 4.819, 10.305], [0.825, 6.043, 7.887], [9.128, 7.673, 3.597]], "O": [[2.844, 1.968, 9.291], [4.449, 2.476, 6.461], [9.664, 9.278, 0.56], [6.518, 3.683, 2.51], [4.348, 6.847, 8.452], [3.418, 2.229, 0.667], [7.071, 7.746, 1.304], [8.565, 8.059, 6.689], [1.397, 8.399, 0.309], [8.715, 5.686, 0.817], [7.273, 2.969, 5.259], [10.443, 10.16, 7.736], [4.152, 4.847, 4.794], [3.278, 10.501, 10.175], [1.771, 4.593, 1.743], [0.908, 0.783, 7.313], [4.845, 6.001, 1.336], [0.31, 10.957, 10.494], [5.744, 1.135, 8.292], [10.539, 0.64, 1.754], [2.913, 8.166, 2.397], [6.159, 8.411, 5.185], [10.823, 2.33, 9.164], [6.778, 6.073, 3.451], [6.374, 0.076, 10.693], [0.269, 8.258, 6.06], [1.781, 3.512, 7.089], [0.314, 9.527, 3.119], [10.021, 2.978, 6.837], [8.075, 0.524, 6.974], [1.934, 8.552, 8.654], [10.445, 7.783, 9.266], [3.027, 8.487, 6.105], [10.418, 4.26, 3.027], [2.053, 1.675, 3.862], [3.714, 9.81, 4.101], [5.647, 0.239, 5.149], [2.575, 6.218, 11.034], [3.903, 4.333, 9.928], [7.315, 3.371, 8.267], [1.244, 10.465, 5.162], [10.146, 0.92, 4.576], [5.604, 9.514, 7.788], [5.071, 9.971, 1.601], [0.829, 2.414, 0.269], [3.273, 10.751, 7.298]], "Sr": [[8.808, 2.401, 3.173], [1.967, 3.929, 4.157], [5.32, 2.251, 10.413], [5.211, 7.912, 3.015], [9.555, 9.821, 5.275], [2.739, 6.209, 6.464], [6.872, 7.4, 8.263], [5.102, 4.423, 7.789], [4.096, 0.74, 2.935]], "Zr": [[6.436, 9.33, 0.116], [9.112, 7.616, 1.584], [1.282, 9.883, 7.113]]}}, "structure_relaxed_by_dft": {"cubic_cell_side_angstrom": 11.165, "positions_angstrom": {"Hf": [[0.297, 9.926, 1.151], [4.731, 9.709, 5.804], [10.128, 1.515, 10.924], [6.722, 5.335, 1.389], [1.933, 8.668, 4.279], [7.1, 11.001, 8.84], [7.746, 6.987, 5.088], [2.294, 3.91, 11.022], [5.971, 4.447, 4.432], [3.334, 9.394, 0.799], [9.706, 9.636, 9.625], [8.27, 4.38, 9.859], [10.005, 1.103, 7.671], [2.707, 1.739, 7.364], [6.276, 1.559, 6.415], [10.597, 4.501, 0.972], [8.462, 4.283, 6.673], [0.602, 0.461, 3.58], [2.13, 0.907, 10.936], [3.863, 9.083, 8.803], [10.575, 6.129, 3.823], [4.581, 6.201, 10.472], [10.275, 6.967, 7.183], [0.144, 4.115, 8.185], [0.997, 6.857, 9.692], [1.769, 6.603, 1.783]], "N": [[6.739, 5.457, 6.131], [6.486, 5.266, 10.362], [9.563, 5.726, 5.585], [9.322, 5.28, 8.316], [9.017, 3.138, 0.282], [2.125, 10.911, 1.526], [8.99, 0.468, 9.48], [4.745, 8.375, 10.587], [7.728, 9.145, 9.615], [10.926, 6.527, 1.624], [1.418, 6.572, 3.951], [0.466, 4.798, 10.236], [0.863, 6.047, 7.852], [9.091, 7.631, 3.551]], "O": [[2.663, 2.083, 9.282], [4.427, 2.496, 6.406], [9.613, 9.242, 0.543], [6.45, 3.631, 2.474], [4.325, 6.868, 8.449], [3.404, 2.231, 0.666], [7.05, 7.657, 1.289], [8.554, 8.045, 6.649], [1.42, 8.374, 0.341], [8.729, 5.626, 0.704], [7.254, 2.93, 5.239], [10.405, 10.132, 7.688], [4.115, 4.874, 4.686], [3.273, 10.534, 10.184], [1.721, 4.552, 1.702], [0.893, 0.802, 7.288], [4.837, 5.971, 1.332], [0.303, 10.925, 10.477], [5.709, 1.244, 8.333], [10.467, 0.602, 1.748], [2.935, 8.135, 2.413], [6.124, 8.354, 5.214], [10.745, 2.34, 9.133], [6.786, 6.004, 3.434], [6.384, 0.084, 10.73], [0.285, 8.253, 6.003], [1.772, 3.516, 6.973], [0.307, 9.475, 3.122], [10.019, 2.969, 6.778], [8.014, 0.532, 6.972], [1.913, 8.582, 8.657], [10.406, 7.747, 9.234], [3.022, 8.481, 6.112], [10.403, 4.205, 3.038], [2.085, 1.667, 3.869], [3.703, 9.791, 4.093], [5.639, 0.228, 5.138], [2.573, 6.164, 10.989], [3.95, 4.302, 9.921], [7.374, 3.394, 8.298], [1.273, 10.461, 5.134], [10.139, 0.902, 4.552], [5.581, 9.564, 7.79], [5.089, 9.948, 1.642], [0.761, 2.439, 0.305], [3.255, 10.768, 7.294]], "Sr": [[8.777, 2.346, 3.138], [1.926, 3.905, 4.187], [5.429, 2.29, 10.553], [5.209, 7.856, 3.031], [9.546, 9.773, 5.188], [2.797, 6.175, 6.452], [6.821, 7.406, 8.189], [5.139, 4.359, 7.84], [4.122, 0.776, 2.965]], "Zr": [[6.441, 9.289, 0.144], [9.107, 7.543, 1.526], [1.269, 9.881, 7.086]]}}, "run_times": ["melt and quench on the learned potential PET-MAD-S 1.6 (with VASP's single points, to correct its pressure), 6 runs (98 to 101 atoms): 6,199 to 9,953 s each on 4 vCPUs (AMD EPYC).", "r²SCAN+rVV10 relaxation in VASP, 6 runs (98 to 101 atoms): 420 to 2,061 s each on 16 vCPUs (AMD EPYC).", "r²SCAN response to a field in VASP, 4 runs (98 to 101 atoms): 1,881 to 2,629 s each on 16 vCPUs (AMD EPYC).", "r²SCAN+rVV10 force constants in VASP, 4 runs (98 to 101 atoms): 672 to 1,160 s each on 16 vCPUs (AMD EPYC).", "r²SCAN+rVV10 elastic constants in VASP, 6 runs (98 to 101 atoms): 1,006 to 2,847 s each on 16 vCPUs (AMD EPYC).", "HSE06 levels in VASP, 4 runs (98 to 101 atoms): 297 to 370 s each on 16 vCPUs (AMD EPYC).", "r²SCAN optical spectrum in VASP, 4 runs (98 to 101 atoms): 567 to 1,088 s each on 16 vCPUs (AMD EPYC, Intel Xeon)."]}